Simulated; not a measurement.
{"formula": "RbCuC2", "space_group": "P4_2/mmc", "property": "elastic stiffness", "method": {"name": "r²SCAN, from the stresses under strains of about 1% with the atoms relaxed, at 0 K", "program": "dft", "known_error": "In our tests of r²SCAN on semiconductors and insulators without moments, the bulk modulus was typically 6% from the measured one (167 crystals), and the shear modulus 4%, mostly too high (57)."}, "notes": ["The constants are the independent ones, in Voigt's notation, with x along a and y in the plane of a and b.", "The first three moduli are a polycrystal's, as Hill's means of Reuss's and Voigt's bounds, and they give the sound speeds and the Debye temperature. The hydrostatic bulk modulus is a single crystal's, in the limit of zero pressure. The minimum conductivity is Cahill's estimate of what vibrations alone would carry in the same solid fully disordered, at high temperature, and isn't the crystal's.", "An elastically stable crystal can still have unstable vibrations.", "The remaining notes are on the crystal's structure and ground state.", "In an intermetallic compound, boride, carbide or silicide of a transition metal, the gap in r²SCAN can be too wide as well as too narrow."], "caution": "Some of these results are doubtful; see the notes after them.", "values": {"bulk_modulus_GPa": 31.2, "shear_modulus_GPa": 14.1, "young_modulus_GPa": 36.8, "poisson_ratio": 0.3, "elastically_stable": true, "elastic_constants_GPa": {"C11": 173, "C12": 4.2, "C13": 8.5, "C33": 18.3, "C44": 3.2, "C66": 1.7}, "density_g_per_cm3": 2.88, "hydrostatic_bulk_modulus_GPa": 17.2, "bulk_modulus_bounds_GPa": [17.2, 45.1], "shear_modulus_bounds_GPa": [3.8, 24.5], "universal_anisotropy_index": 29, "bulk_over_shear_modulus": 2.21, "young_moduli_along_x_y_z_GPa": [169, 169, 17.5], "linear_compressibilities_along_x_y_z_per_TPa": [3.17, 3.17, 51.7], "longitudinal_sound_speed_km_per_s": 4.16, "transverse_sound_speed_km_per_s": 2.21, "mean_sound_speed_km_per_s": 2.47, "debye_temperature_K": 252, "minimum_lattice_thermal_conductivity_W_per_m_K": 0.56}, "structure": {"cell": {"a": 4.892, "c": 8.334}, "sites": [["Rb", "2e", 0, 0, 0.25], ["Cu", "2b", 0.5, 0.5, 0], ["C", "4k", 0.1274, 0.5, 0.5]], "relaxed_in": "r²SCAN", "starting_structure": "a measured one from the Crystallography Open Database"}, "ground_state": {"method": "r²SCAN", "program": "dft", "energy_above_hull_meV_per_atom": 264, "magnetic_order": "none"}, "notes_on_the_results": {"notes": ["The crystal is so anisotropic that its polycrystal's moduli are only a rough guide."]}, "run_times": {"this_property": ["r²SCAN relaxation in a fixed cell for the elastic constants, 2 runs (8 atoms, 100 k-points, 4 steps): 7 to 8 s each on 16 vCPUs (AMD EPYC).", "r²SCAN relaxation in a fixed cell for the elastic constants, 3 runs (8 atoms, 100 k-points, 3 steps): 17 to 23 s each on 4 vCPUs (Intel Xeon), summing to 62 s.", "Together these used 8.1 vCPU-minutes."]}}